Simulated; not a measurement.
{"formula": "HgCdTe2", "space_group": "P3m1", "property": "point defect", "of": {"defect": "N on Te's site", "site": ["Te", "1a", 0, 0, 0.3747]}, "method": {"name": "r²SCAN+rVV10 supercell at one k-point, searched from several starting structures in PBEsol, corrected for its size, and set against HSE06's band edges", "program": "VASP 6.6.1, with our DFT code for the band edges and the permittivity, and pydefect 0.10.1 for the correction", "known_error": "Twenty-four acceptors' levels were 0.26 eV from measured ones on average, and mostly too deep; formation energies were 0.5 eV off for Schottky and Frenkel pairs, nearly all in halides, and a like calculation of neutral oxygen vacancies was 0.8 eV off."}, "notes": ["Charges from +1 to −1 were calculated, in a supercell of 48 atoms whose images lie 11.9 Å apart. There, at one mean-value k-point, away from Γ, VASP relaxed eleven defect structures with PBEsol, and then, with r²SCAN+rVV10, the best at each charge that the defect held. A relaxation stops, often at its first step in the second functional, once it is predicted to gain under 4 meV more in the first or 8 meV in the second, and that gain is counted. One that runs out of steps may have up to 50 meV left. The size correction (after Kumagai and Oba) uses a static permittivity of 14.0 to 14.4 by axis, from our DFT code's perturbation theory with r²SCAN. That functional gives this crystal a direct gap of only 0.24 eV, so the permittivity is a rough one, from a coarse k-mesh that avoids the points of high symmetry. Of two sites it is on the one that is lowest at a charge of −1, by 0.23 eV in PBEsol. Its other charges were started only there, and on another site its levels may differ.", "N₂ is taken as no richer than at 1000 K and 1 bar, and all else is at 0 K.", "Only the nearest neighbours are listed, so longer bonds may be left out.", "The remaining notes are on the crystal's structure and ground state.", "With spin–orbit coupling a gap in r²SCAN+rVV10 is usually too narrow, so it needn't be nearer the real one than the gap without."], "caution": "Some of these results are doubtful; see the notes after them.", "structure": {"cell": {"a": 4.606, "c": 7.556}, "sites": [["Hg", "1a", 0, 0, 0], ["Cd", "1b", "1/3", "2/3", 0.4985], ["Te", "1a", 0, 0, 0.3747], ["Te", "1b", "1/3", "2/3", 0.8731]], "relaxed_in": "r²SCAN+rVV10", "starting_structure": "a calculated one from the Open Quantum Materials Database"}, "values": {"host_band_gap_eV": 0.61, "stable_charges": [0, -1], "transition_levels": [{"charges": "0/-1", "above_valence_band_eV": 0.04, "below_conduction_band_eV": 0.57, "kind": "shallow acceptor"}], "formation_energy_with_fermi_level_at_valence_band_top_eV": {"+1": 4.6, "0": 4.03, "-1": 4.07}, "formation_energy_with_fermi_level_in_mid_gap_eV": 3.76, "growth_for_these_energies": {"favours_the_defect": "most", "chemical_potentials_from_elements_at_0_K_eV": {"N": -1.03, "Te": -0.32}, "in_equilibrium_with": ["the phases into which the crystal would decompose, in its place", "elemental Hg", "N₂ gas at 1000 K and 1 bar", "solid HgTe from the Materials Project"]}}, "ground_state": {"method": "r²SCAN+rVV10", "program": "our DFT code", "energy_above_hull_meV_per_atom": 9, "magnetic_order": "none"}, "notes_on_the_results": {"notes": ["Aligned by the mean electrostatic potential, HSE06's valence-band top lies 0.20 eV below r²SCAN+rVV10's, and its conduction-band bottom 0.21 eV above r²SCAN+rVV10's, whose gap is 0.20 eV with the supercell's settings. Spin–orbit coupling is left out, and may narrow that gap by up to a few tenths of an eV. Unless it is said below, a deep level stays put while those edges move, so its depth changes by that edge's shift.", "The level (0/−1) is shallow: no deeper state of its hole was found by a search that began in PBEsol, and a hydrogen-like model with a calculated band mass of 0.63 free-electron masses binds it by roughly 0.042 eV. No positive state was found to be stable in the gap (though the crossing (+1/−1) lies only 0.27 eV inside the valence band).", "At a charge of −1, it has 1 Hg at 2.20 Å and 3 Cd at 2.20 Å, where Te had 3 Cd at 2.82 Å and 1 Hg at 2.83 Å, and one Hg atom has moved 0.7 Å towards the defect's site.", "At a charge of +1 it or the atoms near it can rearrange, but the best such structure that was found misses being stable by 0.57 eV where it comes nearest: it has 1 Te at 2.14 Å and 3 Cd at 2.21 to 2.28 Å, where Te had 3 Cd at 2.82 Å and 1 Hg at 2.83 Å (of which 1 Hg is now 5.31 Å away), and lies 1.7 Å off the site, and 2 Cd atoms have moved 1.0 to 1.1 Å off their sites.", "These energies put the crystal 9 meV per atom above its competing phases of other formulas, which is within the functional's error, so it is taken as level with them, which narrows the chemical potentials' range or fixes them.", "Another form of this crystal is 5 meV per atom lower, so this one may be unstable to a distortion that this supercell can't hold.", "The remaining notes are on the crystal's structure and ground state.", "In r²SCAN+rVV10, a gap as narrow as this crystal's is often half the real one, or less."]}, "run_times": {"this_property": ["Our DFT code, r²SCAN single point, 2 runs (4 atoms): 4 s (75 k-points) and 8 s (320 k-points) on 4 vCPUs (AMD EPYC).", "Our DFT code, r²SCAN single point with band energies, 4 runs (4 atoms, 196 k-points): from 7 s (bands at 7 k-points) to 11 s (bands at 117 k-points) on 4 vCPUs (AMD EPYC), summing to 35 s.", "Our DFT code, HSE06 single point (4 atoms, 144 k-points): 26 s on 16 vCPUs (AMD EPYC).", "Our DFT code, HSE06 single point with band energies (4 atoms, 144 k-points, bands at 4 k-points): 45 s on 16 vCPUs (AMD EPYC).", "Our DFT code, r²SCAN DFPT permittivity and Born charges with their ground state (4 atoms, 75 k-points): 2.5 min on 4 vCPUs (AMD EPYC).", "Our DFT code, r²SCAN DFPT Γ-point phonons with their ground state (4 atoms, 75 k-points): 6.7 min on 4 vCPUs (AMD EPYC).", "pydefect, finite-size charge corrections, 10 runs: 2 to 3 s each on 4 vCPUs, summing to 22 s.", "Its runs, timed or not, include those on the perfect crystal, and any on an element, but not those behind its hull of competing phases."]}}